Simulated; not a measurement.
{"formula": "ZrTi3N4", "space_group": "Pm-3m", "property": "band gap", "method": {"name": "HSE06, without phonons or spin–orbit coupling", "program": "dft", "known_error": "In our tests HSE06 closed several narrow gaps, of up to 0.3 eV, and an optical one of 0.75 eV. A zero can also be false where the real crystal has a lower symmetry."}, "notes": ["The calculation keeps the crystal's symmetry, so it could miss a gap that needs orbitals or charges to order, or atoms to pair."], "structure": {"cell": {"a": 4.343}, "sites": [["Zr", "1a", 0, 0, 0], ["Ti", "3c", 0, 0.5, 0.5], ["N", "1b", 0.5, 0.5, 0.5], ["N", "3d", 0.5, 0, 0]], "relaxed_in": "r²SCAN", "starting_structure": "an ordered model of a disordered alloy, made by putting other elements into a structure from the Materials Project or the Crystallography Open Database and relaxing it with the learned potential PET-OMat"}, "values": {"band_gap_eV": 0.0}, "ground_state": {"method": "r²SCAN", "program": "dft", "energy_above_hull_meV_per_atom": 74, "band_gap_eV": 0.0, "magnetic_order": "none"}, "run_times": {"this_property": ["HSE06 single point with band energies (8 atoms, 256 k-points, bands at 4 k-points): 40 s on 16 vCPUs (AMD EPYC).", "HSE06 single point (8 atoms, 256 k-points): 14 s on 16 vCPUs (AMD EPYC).", "Together these used 14 vCPU-minutes."]}}